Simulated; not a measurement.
{"material": "amorphous SiO₂/largely crystalline HfO₂ with an oxide layer of 75% Mo and 25% La", "family": "dipole layers between amorphous silica and largely crystalline hafnia", "design": {"dopant": "Mo", "codopant": "La", "share": 25}, "added_cations_1e14_per_cm2": {"La": 1.81, "Mo": 5.44}, "method": "Learned potentials made this structure. NEP89 quenched the two films, and PET-MAD relaxed them, and then, with every mass set to 25 u, melted the middle of the stack at 5000 K, held it at 3200 K for 4.5 ps, cooled it to 1400 K in 9 ps and then to 100 K, and relaxed it. r²SCAN at 500 eV (PAW, Γ point, dipole correction) then relaxed it for up to 12 steps, towards 0.12 eV/Å. Atoms tagged 0 stayed where the potentials put them, and those tagged 2 moved as one body. The undoped stacks' and crystalline oxides' values were calculated beforehand in the DFT code, with the same PAW files. A threshold shift is the vacuum step of a blank, which is the same stack with a layer of HfO₂, less this stack's.", "check_against_measurements": "This method missed its check: for six elements, differences between mean shifts were 0.32 V off, where 0.25 was allowed and predicting no change gives 0.44. That supports a large change's direction, and not its size. The other quantities are unchecked. No measured shift was compared for Mo.", "limits": "There is no silicon channel, gate metal or fixed charge, and the layer was put at the interface by hand. The potentials have no explicit long-range electrostatics. PET-MAD's energies favour large dipoles more than r²SCAN's do, so it probably exaggerates differences between layers. The slab's free faces can set its gap. The melt's height is fixed by an assumed volume for each oxide, which the added thickness mostly repeats.", "note": "This is one small glass. Its step scatters from glass to glass by 0.6 to 1.2 V, depending on the layer, so only the mean of many is a prediction. A state's shares are as the DFT code divides it among the atoms, and another division would give other shares.", "zero_of_the_shifts": "The blank only adds HfO₂ to HfO₂, which should shift nothing, yet its vacuum step lies 0.26 ± 0.05 V from that of the stack with no layer, for an unknown cause. So the zero of these shifts is unsure by about that much, and those from the blank were mostly more negative than the measured ones.", "threshold_shift_of_all_cells_V": {"mean": -0.326, "standard_error": 0.084, "cells": 125, "mean_from_the_stack_with_no_layer": -0.053}, "r2SCAN": {"vacuum_step_hafnia_less_silica_eV": 0.167, "slab_gap_eV": 2.102, "highest_filled_state_shares": {"Si": 0.0, "O": 0.95, "Hf": 0.05, "Mo": 0.0, "La": 0.0}, "lowest_empty_state_shares": {"Si": 0.01, "O": 0.39, "Hf": 0.01, "Mo": 0.58, "La": 0.0}, "threshold_shift_V": -2.033, "largest_force_left_eV_per_angstrom": 0.085, "dopants": {"La": {"effective_coordination_number": 4.77, "oxygen_bond_angstrom": 2.387, "share_of_its_oxygens_on_Si": 0.18, "share_of_its_oxygens_on_Hf": 0.45}, "Mo": {"effective_coordination_number": 4.01, "oxygen_bond_angstrom": 1.797, "share_of_its_oxygens_on_Si": 0.19, "share_of_its_oxygens_on_Hf": 0.54}}, "Si_O_Si_bridges": 44, "oxygens_on_one_Si": 8, "O_O_bonds": 0}, "structure_from_the_learned_potentials": {"cell_angstrom": [10.5, 10.5, 30.0], "elements": "Si O O O O Si O Si O O O O O O O O Si O O O O Si Si O Si Si Si Si O O O O O O O O O Si O O O Si Si O O O Si O Si Si Si Si O O Si O O O O O O O Si Si O O Si Si O Si O O O O O O O Hf O O O O O O Hf Hf Hf Hf Hf Hf Hf O O Hf Hf Hf Hf Hf Hf Hf Hf Hf Hf O O O O O Hf O O O Hf O O Hf O O O O O O O O O O O O O Hf O O Hf O O O O O Hf O O O O O O O Mo O O O O O La O Mo O Mo O O O Mo O O O Mo O Mo La O O O O O", "tags": "00000110011001011111111110001000100000011011111001110100100101001111111022111212111212111222212111111221221221112122111222122212221122221112211211111111111111111111111111111", "positions_angstrom": [[9.438, 1.567, 7.164], [3.667, 6.087, 7.324], [10.252, 8.343, 5.544], [7.912, 2.169, 7.317], [0.241, 3.894, 8.445], [1.464, 7.595, 13.032], [8.331, 9.464, 12.262], [0.986, 3.529, 7.072], [6.335, 0.138, 7.079], [5.948, 3.783, 10.988], [2.687, 8.232, 12.196], [3.45, 8.221, 8.847], [4.907, 9.695, 5.187], [1.279, 2.003, 10.668], [9.073, 8.654, 8.043], [4.446, 5.306, 12.55], [5.573, 6.29, 13.169], [7.72, 1.878, 11.131], [10.024, 4.755, 10.957], [4.257, 10.227, 12.915], [6.582, 6.593, 11.867], [6.104, 7.384, 10.534], [7.001, 2.962, 10.086], [2.159, 7.552, 17.378], [9.625, 4.686, 9.394], [6.342, 1.71, 7.434], [2.511, 9.424, 8.257], [1.383, 8.343, 5.747], [0.17, 8.617, 12.894], [2.467, 2.821, 7.194], [5.47, 8.047, 7.127], [5.261, 2.635, 6.618], [6.807, 0.898, 13.759], [9.355, 0.16, 6.383], [1.267, 4.969, 6.398], [10.402, 2.577, 6.308], [9.43, 6.233, 8.784], [3.481, 10.419, 5.598], [10.253, 1.352, 8.558], [1.766, 10.278, 9.384], [5.325, 6.54, 9.372], [2.72, 5.62, 6.077], [3.236, 0.424, 13.985], [8.164, 3.901, 9.428], [6.141, 2.075, 9.022], [5.132, 8.588, 11.055], [2.029, 2.565, 11.993], [7.583, 8.795, 5.798], [6.082, 9.27, 6.263], [4.735, 3.781, 12.077], [4.225, 8.706, 12.4], [8.923, 7.661, 9.272], [2.229, 6.995, 5.313], [10.16, 0.064, 10.922], [9.071, 9.065, 6.454], [2.196, 9.582, 5.028], [2.373, 1.482, 13.141], [1.453, 8.596, 7.353], [3.56, 4.339, 5.41], [7.424, 7.906, 9.793], [3.37, 10.364, 7.239], [1.087, 6.199, 12.374], [4.518, 7.212, 8.136], [3.714, 2.834, 6.097], [9.446, 1.369, 13.381], [1.08, 3.623, 12.72], [9.83, 9.151, 11.63], [0.113, 4.895, 12.494], [3.396, 3.198, 11.401], [0.61, 0.822, 9.83], [5.111, 2.962, 13.401], [3.457, 1.497, 5.168], [0.365, 9.848, 22.945], [3.87, 2.074, 23.153], [0.355, 8.719, 19.39], [10.406, 0.932, 18.846], [5.532, 3.465, 21.353], [7.368, 0.602, 24.534], [2.368, 2.105, 17.533], [7.364, 9.848, 22.947], [7.378, 1.003, 19.254], [4.332, 3.554, 19.066], [5.461, 9.039, 17.318], [5.616, 7.009, 24.965], [7.288, 4.985, 20.876], [3.868, 0.6, 24.533], [9.011, 2.282, 19.713], [7.409, 10.082, 20.837], [2.031, 7.358, 19.616], [2.116, 8.439, 23.43], [9.117, 3.192, 23.449], [9.115, 4.566, 24.919], [2.118, 1.752, 24.969], [9.213, 7.374, 19.804], [5.617, 8.439, 23.429], [0.496, 10.191, 20.76], [5.847, 2.435, 15.137], [5.726, 2.227, 19.732], [5.828, 7.54, 19.358], [3.703, 4.686, 20.808], [3.829, 9.974, 20.814], [7.366, 5.858, 24.544], [3.866, 5.859, 24.543], [5.815, 8.664, 21.172], [9.116, 7.008, 24.965], [5.615, 9.813, 24.896], [7.594, 8.834, 19.155], [2.114, 4.566, 24.918], [5.618, 3.191, 23.45], [2.242, 0.601, 20.555], [4.511, 0.678, 18.764], [7.798, 3.087, 14.953], [0.366, 5.858, 24.542], [9.138, 5.94, 21.209], [3.865, 4.599, 22.964], [0.367, 0.602, 24.533], [9.185, 0.731, 21.06], [5.309, 3.644, 16.601], [9.044, 8.691, 21.326], [0.366, 4.6, 22.963], [5.616, 4.567, 24.918], [7.367, 4.601, 22.963], [2.098, 6.027, 21.162], [0.367, 2.077, 23.154], [9.119, 9.811, 24.898], [2.115, 7.008, 24.963], [2.093, 8.692, 21.306], [3.867, 7.322, 23.148], [0.366, 7.322, 23.146], [9.117, 8.438, 23.43], [5.448, 5.987, 20.678], [9.187, 3.456, 21.328], [2.118, 3.191, 23.449], [9.118, 1.751, 24.971], [7.366, 7.322, 23.147], [7.369, 2.076, 23.155], [6.205, 0.971, 16.591], [0.168, 3.429, 19.119], [0.436, 4.728, 20.808], [5.62, 1.751, 24.972], [2.118, 9.814, 24.898], [0.309, 6.189, 19.315], [2.104, 3.496, 21.291], [3.862, 9.847, 22.945], [8.721, 2.774, 17.447], [3.067, 5.114, 16.372], [1.726, 8.613, 16.063], [2.24, 9.816, 14.583], [9.889, 8.016, 10.517], [7.312, 3.522, 19.518], [3.878, 8.408, 19.469], [2.922, 9.918, 16.95], [8.422, 10.283, 17.105], [7.974, 8.84, 15.639], [4.251, 4.908, 17.543], [8.586, 5.484, 16.443], [9.016, 3.857, 16.056], [5.301, 6.341, 17.658], [0.323, 3.705, 16.233], [0.088, 1.099, 16.315], [0.684, 2.194, 17.54], [3.181, 5.652, 19.016], [5.551, 0.711, 21.071], [4.868, 7.722, 13.516], [4.633, 0.022, 17.102], [0.103, 8.963, 16.435], [8.076, 0.815, 12.6], [8.371, 7.063, 14.49], [7.528, 6.335, 19.319], [9.587, 5.067, 13.72], [1.611, 7.362, 14.649], [6.474, 5.827, 14.369], [4.171, 1.004, 15.222]]}, "structure_after_r2SCAN": {"cell_angstrom": [10.5, 10.5, 30.0], "elements": "Si O O O O Si O Si O O O O O O O O Si O O O O Si Si O Si Si Si Si O O O O O O O O O Si O O O Si Si O O O Si O Si Si Si Si O O Si O O O O O O O Si Si O O Si Si O Si O O O O O O O Hf O O O O O O Hf Hf Hf Hf Hf Hf Hf O O Hf Hf Hf Hf Hf Hf Hf Hf Hf Hf O O O O O Hf O O O Hf O O Hf O O O O O O O O O O O O O Hf O O Hf O O O O O Hf O O O O O O O Mo O O O O O La O Mo O Mo O O O Mo O O O Mo O Mo La O O O O O", "tags": "00000110011001011111111110001000100000011011111001110100100101001111111022111212111212111222212111111221221221112122111222122212221122221112211211111111111111111111111111111", "positions_angstrom": [[9.438, 1.567, 7.164], [3.667, 6.087, 7.324], [10.252, 8.343, 5.544], [7.912, 2.169, 7.317], [0.241, 3.894, 8.445], [1.625, 7.696, 12.87], [8.423, 9.498, 12.199], [0.986, 3.529, 7.072], [6.335, 0.138, 7.079], [6.032, 3.912, 10.885], [2.789, 8.38, 11.986], [3.45, 8.221, 8.847], [4.907, 9.695, 5.187], [1.368, 2.08, 10.588], [9.073, 8.654, 8.043], [4.493, 5.469, 12.446], [5.6, 6.438, 13.125], [7.815, 1.918, 11.007], [10.022, 4.805, 10.935], [4.418, 10.407, 12.658], [6.645, 6.69, 11.84], [6.156, 7.417, 10.481], [7.036, 3.001, 10.028], [2.51, 7.765, 17.111], [9.633, 4.7, 9.374], [6.342, 1.71, 7.434], [2.511, 9.424, 8.257], [1.383, 8.343, 5.747], [0.3, 8.689, 12.821], [2.467, 2.821, 7.194], [5.47, 8.047, 7.127], [5.261, 2.635, 6.618], [6.936, 1.041, 13.585], [9.355, 0.16, 6.383], [1.267, 4.969, 6.398], [10.402, 2.577, 6.308], [9.43, 6.233, 8.784], [3.481, 10.419, 5.598], [10.253, 1.352, 8.558], [1.786, 10.302, 9.372], [5.359, 6.547, 9.35], [2.72, 5.62, 6.077], [3.494, 0.627, 13.801], [8.187, 3.928, 9.347], [6.135, 2.093, 9.01], [5.234, 8.678, 10.912], [2.148, 2.71, 11.871], [7.583, 8.795, 5.798], [6.082, 9.27, 6.263], [4.805, 3.948, 11.958], [4.32, 8.862, 12.239], [8.973, 7.668, 9.267], [2.229, 6.995, 5.313], [10.223, 0.136, 10.914], [9.071, 9.065, 6.454], [2.196, 9.582, 5.028], [2.571, 1.678, 13.02], [1.453, 8.596, 7.353], [3.56, 4.339, 5.41], [7.481, 7.919, 9.759], [3.37, 10.364, 7.239], [1.197, 6.312, 12.2], [4.518, 7.212, 8.136], [3.714, 2.834, 6.097], [9.584, 1.47, 13.266], [1.18, 3.736, 12.616], [9.918, 9.196, 11.584], [0.236, 5.013, 12.401], [3.468, 3.394, 11.241], [0.665, 0.882, 9.81], [5.208, 3.118, 13.253], [3.457, 1.497, 5.168], [0.809, 10.221, 22.587], [4.313, 2.447, 22.795], [0.808, 9.062, 19.064], [10.803, 1.258, 18.459], [5.996, 3.822, 20.99], [7.812, 0.975, 24.175], [2.758, 2.437, 17.152], [7.808, 10.221, 22.588], [7.802, 1.349, 18.886], [4.711, 3.872, 18.766], [5.887, 9.295, 17.087], [6.06, 7.382, 24.606], [7.717, 5.335, 20.511], [4.311, 0.973, 24.174], [9.439, 2.638, 19.339], [7.851, 10.446, 20.482], [2.458, 7.708, 19.309], [2.56, 8.812, 23.071], [9.561, 3.565, 23.091], [9.559, 4.939, 24.56], [2.562, 2.125, 24.611], [9.653, 7.725, 19.472], [6.061, 8.812, 23.071], [0.923, 10.546, 20.424], [6.136, 2.703, 14.942], [6.147, 2.581, 19.364], [6.274, 7.904, 19.001], [4.142, 5.03, 20.472], [4.251, 10.334, 20.462], [7.81, 6.232, 24.185], [4.31, 6.232, 24.185], [6.272, 9.022, 20.796], [9.56, 7.381, 24.606], [6.059, 10.186, 24.538], [8.074, 9.198, 18.789], [2.558, 4.939, 24.56], [6.062, 3.564, 23.092], [2.663, 0.964, 20.22], [4.864, 0.993, 18.443], [8.044, 3.319, 14.634], [0.81, 6.231, 24.184], [9.566, 6.301, 20.868], [4.308, 4.972, 22.606], [0.811, 0.975, 24.174], [9.616, 1.106, 20.698], [5.7, 3.867, 16.439], [9.493, 9.066, 20.972], [0.809, 4.973, 22.604], [6.06, 4.94, 24.559], [7.811, 4.974, 22.605], [2.541, 6.382, 20.826], [0.811, 2.45, 22.795], [9.563, 10.184, 24.539], [2.559, 7.381, 24.604], [2.529, 9.066, 20.964], [4.311, 7.695, 22.789], [0.809, 7.695, 22.787], [9.561, 8.811, 23.071], [5.872, 6.332, 20.296], [9.631, 3.816, 20.951], [2.562, 3.564, 23.091], [9.561, 2.124, 24.613], [7.81, 7.695, 22.788], [7.812, 2.45, 22.796], [6.554, 1.212, 16.302], [0.583, 3.76, 18.709], [0.868, 5.07, 20.451], [6.063, 2.124, 24.613], [2.562, 10.186, 24.539], [0.741, 6.524, 18.983], [2.528, 3.853, 20.93], [4.306, 10.22, 22.586], [9.12, 2.993, 17.022], [3.555, 5.427, 15.967], [2.024, 8.803, 15.813], [2.501, 9.993, 14.362], [9.972, 8.065, 10.467], [7.744, 3.875, 19.14], [4.303, 8.721, 19.154], [3.304, 10.069, 16.692], [8.834, 10.651, 16.822], [8.261, 9.21, 15.299], [4.647, 5.24, 17.235], [8.852, 5.697, 16.211], [9.347, 4.138, 15.648], [5.741, 6.633, 17.328], [0.656, 4.011, 15.831], [0.53, 1.37, 15.935], [1.075, 2.512, 17.141], [3.567, 5.951, 18.658], [5.984, 1.07, 20.706], [4.923, 7.903, 13.404], [4.989, 0.242, 16.83], [0.401, 9.157, 16.199], [8.225, 0.877, 12.483], [8.395, 7.308, 14.418], [7.964, 6.699, 18.974], [9.765, 5.217, 13.674], [1.925, 7.488, 14.45], [6.49, 5.994, 14.336], [4.471, 1.181, 14.996]]}, "run_times": ["melt and quench of 2 cells with the learned potential PET-MAD, 64 runs (173 atoms): 2,351 to 5,609 s each on 4 vCPUs (AMD EPYC, Intel Xeon).", "r²SCAN relaxation, 127 runs (173 atoms): 161 to 933 s each on 16 vCPUs (AMD EPYC, Intel Xeon).", "HSE06 single point, 4 runs (173 atoms): 524 to 1,061 s each on 16 vCPUs (AMD EPYC, Intel Xeon)."]}